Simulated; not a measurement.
{"formula": "CaBiF6", "space_group": "R-3", "property": "magnetic ground state among collinear orders", "method": {"name": "r²SCAN", "program": "dft", "known_error": "On insulators without a U in our tests, it told rightly whether a magnet has a net moment or is an antiferromagnet in 124 of 135, missed measured ordered moments by 0.4 μB on average, and gave an order to 9 of 22 that really have none. Its competing phases and elements may have used any of our builds. Put on one zero, their energies agreed within 0.13 meV per atom in nine of ten, but about one magnetic run in fifty ended in another state."}, "notes": ["The moments are spins alone, and a site's is that within a sphere whose radius is about 0.4 of its atom's shortest bond.", "The values leave out spin–orbit coupling."], "caution": "Some of these results are doubtful; see the notes after them.", "structure": {"cell": {"a": 5.602, "c": 15.62}, "sites": [["Ca", "3a", 0, 0, 0], ["Bi", "3b", 0, 0, 0.5], ["F", "18f", 0.0092, 0.3774, 0.247]], "relaxed_in": "r²SCAN", "starting_structure": "a calculated one from the Materials Project"}, "values": {"magnetic_order": "antiferromagnetic", "kind_of_order_is_decided_in_this_method": true, "net_moment_μB_per_formula_unit": 0.0, "site_moments_μB": {"Bi": [0.15, -0.15], "F": [0.12, -0.12]}, "list_of_orders": [{"order": "the ground state's order (spins opposed in none of the F–F pairs at 3.13 Å and all at 3.25 Å)", "energy_meV_per_magnetic_atom": -0.6}, {"order": "spins opposed in 2/3 of the F–F pairs at 3.13 Å and 1/3 at 3.25 Å", "energy_meV_per_magnetic_atom": -0.6}, {"order": "spins opposed in 2/3 of the F–F pairs at 3.13 Å and 2/3 at 3.25 Å", "energy_meV_per_magnetic_atom": -0.1}, {"order": "parallel spins", "energy_meV_per_magnetic_atom": 0}]}, "ground_state": {"method": "r²SCAN", "program": "dft", "energy_above_hull_meV_per_atom": 90}, "notes_on_the_results": {"notes": ["By their coarse meshes of k-points, the list's energies can be several meV off.", "Spins are parallel out to 3.13 Å, and opposed in all of the F–F pairs at 3.25 Å and in none at 3.33 Å. Each spin is spread over several atoms or lies between them. The spin density's absolute value adds up to 1.09 μB per formula unit, and the moments within atomic spheres, without their signs, to 0.85. The state that counts as parallel spins has a net moment of 1.00 μB per formula unit.", "This is the lowest state found from eight collinear starts. The list's distances and energies, per Bi or F atom, are from rougher runs with fewer k-points, on the structure relaxed from parallel spins. With the full k-points, and relaxed only where that promised a gain, this state lies 0.6 meV per Bi or F atom below parallel spins. Relaxing this order promised next to no gain, so its structure is the one to which the parallel start relaxed. The list leaves out the starts that lost their opposed spins, or that were compared only on other k-points.", "Where a spin is spread over several atoms, as here, the gap in r²SCAN was typically about half of HSE06's in our tests.", "By the formula's charges, its Bi has a partly filled s shell, so in the real crystal those ions may split into two valences, and have no moments. In our tests the lowest forms of BaBiO₃, SrBiO₃ and BiO₂ had two Bi sites and no moments."]}}